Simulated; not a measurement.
{"formula": "PdPtGe", "space_group": "F-43m", "property": "band gap", "method": {"name": "HSE06, without phonons or spin–orbit coupling", "program": "dft", "known_error": "In our tests HSE06 closed several narrow gaps, of up to 0.3 eV, and an optical one of 0.75 eV. A zero can also be false where the real crystal has a lower symmetry."}, "values": {"band_gap_eV": 0.0, "band_gap_with_spin_orbit_eV": null}, "structure": {"cell": {"a": 5.824}, "sites": [["Pd", "4a", 0, 0, 0], ["Pt", "4b", 0.5, 0.5, 0.5], ["Ge", "4c", 0.25, 0.25, 0.25]], "relaxed_in": "r²SCAN", "starting_structure": "a calculated one from the Alexandria database"}, "ground_state": {"method": "r²SCAN", "program": "dft", "energy_above_hull_meV_per_atom": 54, "band_gap_eV": 0.0, "band_gap_with_spin_orbit_eV": 0.0, "magnetic_order": "none"}, "notes_on_the_results": {"notes": ["HSE06 with spin–orbit coupling wasn't run, since so plain a metal would have no gap with it either.", "The remaining notes are on the crystal's structure and ground state.", "The crystal lies 54 meV per atom above another structure of this formula, one from Alexandria in space group P-62m."]}, "run_times": {"this_property": ["HSE06 single point with band energies (3 atoms, 7×7×7 k-mesh, bands at 4 k-points): 10 s on 16 vCPUs (Intel Xeon)."]}}